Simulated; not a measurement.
{"title": "Diffusion of In through ZrSi₂, by Si vacancies", "series": ["Guests in ZrSi₂, on the Si site", "In in silicides, on a non-metal's site"], "method": "Plane-wave PAW DFT in our DFT code, in a neutral periodic cell of the ideal crystal, of fixed size, at 0 K, with no zero-point energy or spin–orbit coupling. The learned potential PET-MAD-S 1.6 proposed starting structures, and gives none of the values. r²SCAN relaxed them with quicker settings: a 2×2×2 k-mesh, a smearing of 0.2 eV, coarser grids, larger cores for a host's late metals, and plane waves that fade out around 390 eV. r²SCAN's energies are single points at those structures, on a 5×5×5 mesh (interpolated from a coarser one) with that cutoff at 390 eV and a search for lower electronic and magnetic states, and are extrapolated from a smearing of 0.1 eV to none. PBEsol, RPBE and optB86b-vdW gave single points on the coarse mesh, with spin only where r²SCAN has moments and with those structures stretched to each one's own lattice, and take r²SCAN's correction for the mesh.", "search": "The potential found 30 forms and tried 91 paths between them. r²SCAN then made 18 relaxations, screened the saddles that could matter by single points, and made 6 climbing-image elastic bands, from bent starts. No saddle's vibrations were calculated. The search allows one vacancy, within 5.1 Å of the guest, and at most one host atom on a wrong site, so it leaves out clusters of vacancies. This is diffusion through the perfect lattice, while in a real film grain boundaries are often much faster.", "definitions": "The migration barrier is the highest saddle of the lowest path found on which the guest can travel without end, over the defect's lowest form. The pair has to travel as a whole, so the vacancy must also get round the guest, or leave it and come back. A binding energy is positive where the two attract. The activation energies are the highest saddle over the lone guest on its site, with and without the cost of making the vacancy, and hold at low temperature while few guests are paired. But where a vacancy costs less than the binding energy, most guests on these sites are paired in equilibrium, so the one with equilibrium vacancies counts from the pair, and equals the migration barrier. Clusters aren't allowed for. A guest that prefers another sort of site has to pay that difference too. A removed host atom goes to a reservoir at either of two limits. Each is where the host meets that pure element (hexagonal close-packed Zr; diamond-cubic Si) or, if that comes first, where the other element's vacancies cost nothing. Each method has its own limits, which are named as in r²SCAN. These are outer bounds, which ignore antisites, the host's other compounds and any that the guest would form. A relaxation volume is by how much the defect would swell the crystal at a fixed shape (which the bulk modulus also assumes), and directions are on the conventional cell's three axes.", "known_errors": "Against measurements, the main method's activation energies with equilibrium vacancies, taken at a pure element's chemical potential or midway between the two and not at these records' narrower limits, were 51% off on average (2.25 eV, and at worst 101% too high, for Mo in MoSi₂) for 10 cases in TiC, ZrC, NbC, NiAl, MoSi₂, TiSi₂, CoSi₂ and TiN, and 9 were too high. That misses our mark for the values. The other functionals erred alike. The cell's size and the search's limits explain a part. The rest, which wasn't tested, is probably that real samples are off stoichiometry, and diffuse by clusters of defects or along boundaries. So diffusion in a real film may be many decades faster. The barrier wasn't checked apart from the other terms. In tests, a final mesh 1.6 times as dense moved 9 barriers by 0.01 eV on average (0.4% of their size, and 0.03 eV at most), and 21 vacancies' formation energies by 0.03 eV on average (1.4% of their size, and 0.13 eV at most). Cells of twice the size moved 14 barriers by 0.09 eV on average (3.0% of their size, and 0.39 eV at most), and 12 vacancies' formation energies by 0.07 eV on average (2.3% of their size, and 0.29 eV at most). VASP in our DFT code's place moved 7 barriers by 0.01 eV on average (0.3% of their size, and 0.02 eV at most), and 4 vacancies' formation energies by 0.01 eV on average (0.3% of their size, and 0.02 eV at most). The search can miss a lower path or form. Of 53 routes that a test searched again, twice as hard and with other potentials, 4 ended with a saddle or a resting form over 0.1 eV lower, and 2 with one that much higher, by up to 23% of the barrier. Binding energies are less sure in proportion. The denser mesh moved 7 of them by 0.03 eV on average (9% of their size, and 0.06 eV at most), and the larger cells moved 10 by 0.04 eV (10%, and 0.14 eV at most).", "host": {"name": "ZrSi₂", "structure": "ZrSi₂ type (C49)", "space_group": "Cmcm (63)", "r²SCAN lattice constants, Å": [3.688, 14.868, 3.666], "r²SCAN bulk modulus, GPa": 133, "supercell": "120 sites, at least 13.93 Å from their images", "formation energy, eV per atom": {"r²SCAN": -0.66, "PBEsol": -0.76, "RPBE": -0.63, "optB86b-vdW": -0.67}, "r²SCAN mean Bader charges, e": {"Zr": 1.44, "Si": -0.72}, "r²SCAN chemical potentials, in eV from the pure elements'": {"Zr-rich (where Si vacancies cost nothing)": {"Zr": -0.4, "Si": -0.79}, "Si-rich": {"Zr": -1.99, "Si": 0.0}}}, "values": {"migration barrier, eV": {"r²SCAN": 1.15, "PBEsol": 1.0, "RPBE": 0.96, "optB86b-vdW": 0.95}, "vacancy's formation energy, eV": {"against pure Si": {"r²SCAN": 0.79, "PBEsol": 1.18, "RPBE": 0.83, "optB86b-vdW": 1.02}, "Zr-rich (where Si vacancies cost nothing)": {"r²SCAN": 0.0, "PBEsol": 0.04, "RPBE": 0.0, "optB86b-vdW": 0.02}, "Si-rich": {"r²SCAN": 0.79, "PBEsol": 1.18, "RPBE": 0.83, "optB86b-vdW": 1.02}}, "activation energy with equilibrium vacancies, eV": {"Zr-rich (where Si vacancies cost nothing)": {"r²SCAN": 1.22, "PBEsol": 1.12, "RPBE": 1.03, "optB86b-vdW": 1.03}, "Si-rich": {"r²SCAN": 2.01, "PBEsol": 2.26, "RPBE": 1.86, "optB86b-vdW": 2.04}}, "binding energy of the lowest pair, eV": {"r²SCAN": -0.07, "PBEsol": -0.08, "RPBE": -0.07, "optB86b-vdW": -0.07}, "activation energy at a fixed concentration of vacancies, eV": {"r²SCAN": 1.22, "PBEsol": 1.07, "RPBE": 1.03, "optB86b-vdW": 1.02}, "the path's highest hop that moves the guest": {"in which": "the guest moves 2.08 Å", "its top over the lowest pair, eV": {"r²SCAN": 0.6, "PBEsol": 0.53, "RPBE": 0.43, "optB86b-vdW": 0.46}}, "directions": "That barrier is for travel within the (0 1 0) plane or any equivalent. A vacancy that goes further than 5.1 Å from the guest wasn't tried, and might open more directions at that barrier.", "migration barrier in all three dimensions (an upper bound), eV": {"r²SCAN": 2.46, "PBEsol": 2.32, "RPBE": 2.27, "optB86b-vdW": 2.29}, "agreement": "r²SCAN, PBEsol, RPBE and optB86b-vdW put the migration barrier from 0.95 to 1.15 eV, a spread of 17% of r²SCAN's value."}, "rates": {"about": "Each is log₁₀ of a rate in s⁻¹, as ν exp(−E/kT) with that functional's energy. ν is 4.7 THz, the frequency in a sine-shaped well of the limiting hop's r²SCAN height, length and mass. That leaves out the entropy and the number of equivalent hops, which can add two or more decades, and an error of 0.1 eV is 0.75 decades at 400 °C.", "one pair's passages over the highest saddle": {"100 °C": {"r²SCAN": -2.9, "PBEsol": -0.8, "RPBE": -0.3, "optB86b-vdW": -0.1}, "400 °C": {"r²SCAN": 4.1, "PBEsol": 5.2, "RPBE": 5.5, "optB86b-vdW": 5.6}, "800 °C": {"r²SCAN": 7.3, "PBEsol": 8.0, "RPBE": 8.2, "optB86b-vdW": 8.2}}}, "the lowest form, in r²SCAN": {"form": "The guest is on a site of Si, 0.01 Å from its centre. Empty site: Si (5.1 Å from the guest).", "guest's nearest atoms' distances, Å": {"Si": [2.69, 2.7, 2.71, 2.71, 3.41, 3.43, 3.44, 3.45], "Zr": [2.91, 2.91, 2.92, 2.92]}, "guest's Bader charge, e": -0.11, "guest's Bader volume, Å³": 19.2, "guest's moment, μB": 0.0, "relaxation volume, Å³": 3.3, "atoms around the guest (x y z from it, Å)": "Si 1.91 0.00 -1.89; Si -1.92 -0.01 1.90; Si -1.93 -0.02 -1.90; Si 1.94 0.04 1.90; Zr 1.90 2.20 -0.02; Zr -1.92 2.20 0.01; Zr -0.01 -2.21 1.90; Zr -0.01 -2.21 -1.91; Si 0.00 2.89 -1.82; Si 1.81 -2.91 0.00; Si 0.04 2.92 1.82; Si -1.83 -2.92 -0.01"}, "the highest saddle, in r²SCAN": {"on a hop in which": "an atom of Si moves 2.58 Å", "that atom's nearest atoms' distances, Å": {"Si": [2.64, 2.74, 2.92, 3.2, 3.31], "Zr": [2.64, 2.65, 3.34], "In": [2.94]}, "guest's nearest atoms' distances, Å": {"Si": [2.69, 2.71, 2.85, 2.94, 3.24, 3.3], "Zr": [2.88, 2.88, 2.99, 3.0]}, "guest's Bader charge, e": -0.09, "guest's Bader volume, Å³": 20.1, "guest's moment, μB": 0.0, "relaxation volume, Å³": 6.4, "atoms around the guest (x y z from it, Å)": "Si 2.04 -0.03 -1.76; Si -1.79 0.01 2.04; Si 2.01 -0.01 2.01; Zr 0.21 -2.26 -1.77; Zr -1.74 2.29 0.20; Si -2.76 0.18 -1.01; Zr 2.05 2.17 0.15; Zr 0.15 -2.20 2.04; Si -1.71 -2.75 0.12; Si 0.13 2.85 -1.66"}, "path": {"about": "Energies here are r²SCAN's with the quicker settings, over form A, which is the lowest with the final ones. These hops can be repeated without end, and each round advances the guest by 1.83 Å along [0 0 1] on average.", "forms": {"A": {"energy, eV": 0.0, "form": "The guest is on a site of Si, 0.01 Å from its centre. Empty site: Si (5.1 Å from the guest)."}, "B": {"energy, eV": 0.27, "form": "The guest is on a site of Si, 0.26 Å from its centre. Empty site: Si (2.3 Å from the guest)."}, "C": {"energy, eV": 0.55, "form": "The guest is on a site of Si, 0.01 Å from its centre. Empty site: Si (3.7 Å from the guest)."}}, "hops": [{"from": "B", "to": "C", "in which": "an atom of Si moves 2.58 Å", "top, eV": 1.14}, {"from": "C", "to": "B", "in which": "an atom of Si moves 2.58 Å", "top, eV": 1.14}, {"from": "B", "to": "B", "in which": "the guest moves 2.08 Å", "top, eV": 0.59}]}, "run_times": ["r²SCAN relaxation of the perfect supercell, in our DFT code (120 atoms): 83 s on 16 vCPUs (AMD EPYC).", "r²SCAN single points at the full cutoff, on the fine mesh with a search for lower electronic states, and on the coarse mesh, in our DFT code, 9 runs (119 to 120 atoms): 25 to 34 s each on one H100.", "single points in PBEsol, RPBE, optB86b-vdW, in our DFT code, 4 runs (119 to 120 atoms): 9 to 41 s each on one H100.", "relaxations of a reference crystal or molecule in each functional, in our DFT code, 8 runs (2 to 8 atoms): 5 to 55 s each on 8 vCPUs (AMD EPYC).", "a search for forms and paths with the learned potential PET-MAD-S 1.6, which only proposes structures (119 atoms): 1,099 s on 8 vCPUs (AMD EPYC).", "a stretch of the search for the lowest path, which is many r²SCAN relaxations and elastic bands, in our DFT code (119 atoms): 131 s on one H100.", "a search for single sites' forms with the learned potential PET-MAD-S 1.6, which only proposes structures, 2 runs (119 to 120 atoms): 177 to 481 s each on 4 vCPUs (AMD EPYC, Intel Xeon).", "r²SCAN relaxations of one site, in our DFT code, 2 runs (119 to 120 atoms): 229 to 427 s each on 8 vCPUs (AMD EPYC, Intel Xeon 6975P-C)."]}